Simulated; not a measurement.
{"kind": "the pinning of a ferroelectric domain wall by a point defect", "material": "PbTiO₃", "phase": "the tetragonal perovskite (P4mm), whose non-polar parent is cubic", "condition": "on its own relaxed lattice", "wall": "head-to-tail 90° wall on (101)", "defect": "Y in place of Ti, with a charge of −1", "site": "at (0.5, 0.5, 0.5) of the non-polar parent's cell", "method": "Plane-wave PAW DFT at 0 K, with no applied field and no zero-point energy, in our DFT code, whose builds are named with the runs below. The main method is r²SCAN+rVV10, on whose forces the structures were relaxed. The periodic cell has 260 sites and two walls, and is 37 Å long. Its vectors are held at the clean cell's for each place. The defect repeats every 9.6 Å along the wall, one to 89 Å², and every energy is for that area. A uniform background balances its charge, with no correction. Its images make a charged sheet, whose field can attract a wall that is more polarisable than a domain. One wall was put at 7 places, 1.4 Å apart. At each, the defect began on its own site, wherever the switching had carried that, and its diffusion wasn't searched. Deep in a domain the defect lies 10.0 Å or more from either wall. Each time DFT relaxed it, the learned potential PET-MAD then relaxed 11 shaken copies, and DFT tried the lowest other forms that it found, and those from the wall's other places, if any. These walls slide easily, so each was held in place by one weighted sum of the polar shifts about it, with steps that PET-MAD proposed, and the barriers are read from those seven energies, which makes them lower bounds. At the lowest place the wall was then let go. The values in r²SCAN, PBEsol, LDA and HSE06 are single points on the main method's structures, which tend to agree better than separate relaxations would. In one test such points' barriers in the LDA and HSE06 changed by 15 mJ/m² with the cell's length, which is more than this wall's whole barrier, so those aren't given. Our DFT code's energies are on a shifted 2×2×1 k-mesh, at a cutoff of 540 eV (510 in HSE06). Its search for lower electronic states was on for each of those points, which were closed shells, without spin.", "numerical_checks": "For 55 cases in AlN, GaN and ZnO, a cell of 1.5 or 2 times the area, with longer columns, changed 54 bindings by 0.012 eV on average (7% of their mean size, and 0.15 eV at most, though some under 0.04 eV rose by half or more), and one by 0.22 eV, or 46% (GaN's N vacancy with a charge of +3, which took another form in the wider cell). But the barrier through the defect, less the clean wall's, fell in 46 of the 47 that have one, on average by about 100% of its mean size, and in nine enough to change its sign. For three defects in PbTiO₃, at 2.25 times the area, those two changes were 27% and 87%. For six at HfO₂'s Pbca wall, at twice the area, they were 7% and 104%, and for a charged vacancy the second changed sign. At another of HfO₂'s (010) walls three bindings fell by 8 to 38%, most for a charged vacancy that had held the wall partway through a step. So barriers, and such bindings, hold only for the cell that is named. Other walls of fluorites, and the niobates, hadn't been compared so. In 16 cases VASP's bindings on the same structures differed by 4% on average. Three times as many shaken copies changed none of 15 defects in AlN, HfO₂ and PbTiO₃ by over 1 meV, but shakes can miss a lower form altogether. Only fluorites can have had such starts, and the method says if they did. ", "series": ["The head-to-tail 90° wall on (101), in PbTiO₃, on its own relaxed lattice, with a defect at (0.5, 0.5, 0.5) of the non-polar parent's cell, in a supercell of 260 sites, changing the defect"], "lab_check": "No measured barrier or binding energy was found, nor any directly measured wall energy, so those are unchecked. The check on walls' widths was missed. In the main method PbTiO₃'s 90° wall has a width 2ξ of 3.5 Å, against 10 to 15 Å imaged at room temperature (65 to 77% less), and its energy of 70 mJ/m² is 40% above an estimate from those images (both as quoted in arXiv:cond-mat/0109257). Its 180° wall on SrTiO₃'s lattice goes from −90% to +90% in 1.4 cells, against 2 to 3 (arXiv:2209.01912). BaTiO₃'s 90° wall couldn't be compared, since its unstrained tetragonal phase is unstable at 0 K. PbTiO₃'s c/a is 1.086 in the main method and 1.167 in plain r²SCAN, against 1.064 at room temperature (2 and 10% more; doi:10.1107/S2052520616005114). Fe paired with an oxygen vacancy pins walls more than Nb does, as the hardening of PZT suggests (PMC5458888).", "doubts": ["Some of these results are doubtful; see the notes after them."], "frame": "The wall lies in the xy plane, with the domain A above it and B below, and a step moves it upwards, so that B grows. From the non-polar parent, A's cations are shifted against its anions towards +x, and B's towards −x, and at a 90° wall both towards +z as well. A row is a line of atoms along x.", "meanings": "The binding energy is how far the lowest of the wall's places lies below the defect deep in the domain that it prefers. It's about zero or negative for a defect that repels the wall. The highest climb is the largest rise from any place to a later one as the wall passes, where steps beyond those calculated are taken to have the clean barrier.", "binding_energy_eV": {"r²SCAN+rVV10": 0.128, "r²SCAN": 0.133, "PBEsol": 0.116, "LDA": 0.156, "HSE06": 0.176}, "energy_deep_in_B_less_that_deep_in_A_eV": {"r²SCAN+rVV10": 0.0, "r²SCAN": 0.001, "PBEsol": 0.001, "LDA": 0.004, "HSE06": 0.004}, "clean_wall's_barrier_eV": {"r²SCAN+rVV10": 0.043, "r²SCAN": 0.047, "PBEsol": 0.047}, "highest_climb_to_pass_the_defect_upwards_and_downwards_eV": {"r²SCAN+rVV10": [0.171, 0.171], "r²SCAN": [0.181, 0.18], "PBEsol": [0.164, 0.163]}, "as_the_wall_passes": {"states": ["defect deep in A", "wall 4.3 Å below the defect", "wall 2.9 Å below the defect", "wall 1.5 Å below the defect", "wall 0.1 Å below the defect", "wall 1.4 Å above the defect", "wall 2.7 Å above the defect", "wall 4.2 Å above the defect", "defect deep in B"], "energies_eV": {"r²SCAN+rVV10": [0.0, -0.048, -0.051, -0.119, -0.06, -0.128, -0.077, -0.05, 0.0], "r²SCAN": [0.0, -0.052, -0.052, -0.128, -0.069, -0.133, -0.076, -0.052, 0.001], "PBEsol": [0.0, -0.043, -0.039, -0.114, -0.053, -0.116, -0.055, -0.045, 0.001], "LDA": [0.0, -0.052, -0.156, -0.132, -0.057, 0.004], "HSE06": [0.0, -0.064, -0.176, -0.159, -0.076, 0.004]}}, "in_r²SCAN+rVV10": {"clean_wall_energy_mJ_per_m2": 69, "single_domain": {"lattice_Å": {"a": 3.875, "c": 4.21}, "change_of_polarisation_as_the_wall_passes_by_Berry_phases_µC_per_cm2": 142.2}, "deep_in_A": {"Y in place of Ti": {"distances_to_the_nearest_counter_ions_Å": [2.11, 2.17, 2.17, 2.17, 2.18, 2.51], "Bader_charge": 2.2}, "furthest_move_of_a_host_atom": "O, by 0.41 Å"}, "deep_in_B": {"Y in place of Ti": {"distances_to_the_nearest_counter_ions_Å": [2.11, 2.17, 2.17, 2.17, 2.18, 2.51], "Bader_charge": 2.2}, "furthest_move_of_a_host_atom": "O, by 0.41 Å"}, "at_the_lowest_of_the_wall's_places": {"Y in place of Ti": {"distances_to_the_nearest_counter_ions_Å": [2.12, 2.16, 2.16, 2.17, 2.21, 2.38], "Bader_charge": 2.21}, "furthest_move_of_a_host_atom": "O, by 0.33 Å"}}, "from_the_last_filled_level_to_the_first_empty_one_on_the_k-mesh_deep_in_A_deep_in_B_and_at_the_lowest_place_eV": {"r²SCAN+rVV10": [2.33, 2.33, 2.35], "HSE06": [3.21, 3.22, 3.24], "with_the_walls_and_no_defect": {"r²SCAN+rVV10": 2.36, "HSE06": 3.27}}, "structure_in_r²SCAN+rVV10": {"about": "The atoms within 3.9 Å of the defect at the lowest of the wall's places, in Å from it.", "atoms": ["Y 0.000 0.000 0.000", "O -1.603 0.000 1.392", "O 0.239 -2.123 -0.328", "O 0.239 2.123 -0.328", "O 1.724 0.000 1.318", "O -1.215 0.000 -1.844", "O 1.694 0.000 -1.674", "Pb 2.747 -1.983 0.172", "Pb 2.747 1.983 0.172", "Pb -0.008 -1.989 -2.771", "Pb -0.008 1.989 -2.771", "Pb -3.055 -1.909 0.181", "Pb -3.055 1.909 0.180", "Pb 0.321 -1.969 3.062", "Pb 0.320 1.970 3.062"]}, "notes_on_the_results": {"doubts": ["The potential steps by 0.14 V at the wall, and the periodic cell distorts that, which can move this charged defect's energies by about 0.07 eV."]}, "run_times": ["r²SCAN+rVV10 relaxation of the unit cell in our DFT code, with starts or steps proposed by the learned potential PET-MAD, and its Berry phases (5 atoms): 31 s on 8 vCPUs (AMD EPYC).", "r²SCAN+rVV10 relaxations and elastic bands of a clean wall in our DFT code, with starts or steps proposed by the learned potential PET-MAD (65 atoms): 1,743 s on 8 vCPUs (AMD EPYC).", "r²SCAN+rVV10 single points in our DFT code, with a search for lower electronic states (65 atoms): 338 s on 8 vCPUs (AMD EPYC).", "r²SCAN+rVV10 relaxations of the clean wall in the defect's cell, in our DFT code, with starts or steps proposed by the learned potential PET-MAD (260 atoms): 1,475 s on 32 vCPUs (AMD EPYC).", "r²SCAN+rVV10 relaxations of the defect with the wall at one place, in our DFT code, with starts or steps proposed by the learned potential PET-MAD, 10 runs (260 atoms): 423 to 2,489 s each on 16 vCPUs (AMD EPYC, Intel Xeon).", "r²SCAN+rVV10 relaxations in our DFT code, where the defect's forms at the wall's places differed, from each other's: 8 s on 16 vCPUs (AMD EPYC).", "r²SCAN+rVV10 single points in our DFT code, with a search for lower electronic states, 2 runs (260 atoms): 1,454 to 3,813 s each on 16 vCPUs (AMD EPYC).", "r²SCAN single points in our DFT code, with a search for lower electronic states, 2 runs (260 atoms): 1,357 to 4,550 s each on 16 vCPUs (AMD EPYC, Intel Xeon 6975P-C).", "PBEsol single points in our DFT code, with a search for lower electronic states, 2 runs (260 atoms): 357 to 2,763 s each on 16 vCPUs (AMD EPYC, Intel Xeon).", "LDA single points in our DFT code, with a search for lower electronic states, 2 runs (260 atoms): 306 to 800 s each on 16 vCPUs (AMD EPYC, Intel Xeon).", "HSE06 single points in our DFT code, with a search for lower electronic states (260 atoms): 188 s on one H200.", "HSE06 single points in our DFT code, with a search for lower electronic states (260 atoms): 344 s on one H100."]}